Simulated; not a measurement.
{"formula": "Pt3Au2", "space_group": "R-3m", "property": "Mössbauer parameters", "of": {"nucleus": "197Au"}, "method": {"name": "r²SCAN", "program": "dft", "known_error": "Those of linear gold(I) were 11 to 38% too small, and those of square-planar gold(III) up to 1.9 mm/s off, most of all where the measured one is near zero."}, "notes": ["Spin–orbit coupling is left out, which can move the gradients at and beside Pt and Au. In our tests it moved some heavy elements' by next to nothing, and Bi's in Bi₂Se₃ by over half."], "values": {"sites": {"Au": {"isomer_shift_mm_per_s": null, "quadrupole_splitting_mm_per_s": -0.26, "Vzz_1e21_V_per_m2": -2.49, "asymmetry": 0, "Vzz_axis": "along c"}}}, "structure": {"cell": {"a": 2.813, "c": 35.239}, "sites": [["Pt", "3a", 0, 0, 0], ["Pt", "6c", 0, 0, 0.1991], ["Au", "6c", 0, 0, 0.4006]], "relaxed_in": "r²SCAN", "starting_structure": "a calculated one from the Alexandria database"}, "ground_state": {"method": "r²SCAN", "program": "dft", "energy_above_hull_meV_per_atom": 34, "magnetic_order": "none"}, "notes_on_the_results": {"notes": ["The parameters are for atoms at rest. Velocities are for the γ ray of 77.3 keV. The splitting has the sign of eQVzz, for the ground level's tabulated quadrupole moment Q of +547 mb (Stone, IAEA, INDC(NDS)-0833, 2021).", "At Au the isomer shift comes out as −0.83 mm/s.", "At Au, a coarser mesh of k-points changes the quadrupole splitting by 0.01 mm/s.", "By Löwdin's projections in the DFT code, Au's d orbitals hold 9.73 electrons, and dxy + dx²−y² − (dxz + dyz)/2 − dz² is +0.02, with z along the axis of Vzz. These counts move charge from anions to cations, so they compare only between sites with like neighbours, and to about 0.03 electron. A positive imbalance makes Vzz more positive, but uneven p orbitals, which aren't counted, often outweigh it.", "The isomer shift is against a source in Pt, from the density at the nucleus by a straight line that is fitted to the measured shifts of 12 sites. It misses those by nearly a fifth of their range, so the shift isn't given as a value."]}, "run_times": {"this_property": ["r²SCAN single point with electric field gradients (5 atoms, 5,400 k-points): 33 s on 4 vCPUs (Intel Xeon).", "r²SCAN single point with electric field gradients on a coarser k-mesh as a check (5 atoms, 2,704 k-points): 50 s on 4 vCPUs (Intel Xeon).", "r²SCAN single point (5 atoms, 1,568 k-points): 23 s on 4 vCPUs (AMD EPYC).", "Together these used 7.1 vCPU-minutes."]}}